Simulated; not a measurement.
{"formula": "Cr2NiIr", "space_group": "P4/mmm", "property": "electric field gradients and quadrupole couplings", "method": {"name": "r²SCAN", "program": "our DFT code", "known_error": "These runs use our DFT code's usual PAW data, as the ground state did."}, "notes": ["The gradients are for atoms at rest. Vzz is the tensor's principal value of largest size. A coupling is the size of eQVzz/h, for the isotope's tabulated quadrupole moment Q (Stone, IAEA, INDC(NDS)-0833, 2021).", "Spin–orbit coupling is left out, which can move the gradients at and beside Ir. In our tests it moved some heavy elements' by next to nothing, and Bi's in Bi₂Se₃ by over half.", "The gradients are those of the magnetic state, whose order, uneven filling of the orbitals or slight distortion can give a site a gradient or an asymmetry that the structure's symmetry forbids. Where it makes a site's atoms differ, the largest is given. An NQR line leaves out the hyperfine field of that order, which would split it.", "The remaining notes are on the crystal's structure and ground state.", "r²SCAN can give a metal moments that are too large, or that the real one lacks, and can choose the wrong order.", "r²SCAN's large moments on Cr made several metals' volumes over 5% too large in our tests."], "caution": "Some of these results are doubtful; see the notes after them.", "structure": {"cell": {"a": 3.684, "c": 3.705}, "sites": [["Cr", "2e", 0, 0.5, 0.5], ["Ni", "1a", 0, 0, 0], ["Ir", "1c", 0.5, 0.5, 0]], "relaxed_in": "r²SCAN", "starting_structure": "a calculated one from the Alexandria database"}, "values": {"sites": {"Cr": {"Vzz_1e21_V_per_m2": 1.61, "asymmetry": 0.11, "isotope": "53Cr", "quadrupole_coupling_size_MHz": 5.83, "highest_NQR_line_MHz": 2.92}, "Ni": {"Vzz_1e21_V_per_m2": 0.26, "asymmetry": 0.0, "isotope": "61Ni", "quadrupole_coupling_size_MHz": 1.01, "highest_NQR_line_MHz": 0.504}, "Ir": {"Vzz_1e21_V_per_m2": -0.05, "asymmetry": 0.0, "Vzz_axis": "along c", "isotope": "191Ir", "quadrupole_coupling_size_MHz": 1.07, "highest_NQR_line_MHz": 0.535}}}, "ground_state": {"method": "r²SCAN", "program": "our DFT code", "energy_above_hull_meV_per_atom": 0, "magnetic_order": "antiferromagnetic"}, "notes_on_the_results": {"notes": ["At Ir, a coarser mesh of k-points changes the gradient by 20%.", "By Löwdin's projections in our DFT code, Ir's d orbitals hold 8.01 electrons, and dxy + dx²−y² − (dxz + dyz)/2 − dz² is +0.02, with z along the axis of Vzz. These counts move charge from anions to cations, so they compare only between sites with like neighbours, and to about 0.03 electron. A positive imbalance makes Vzz more positive, but uneven p orbitals, which aren't counted, often outweigh it.", "The gradient at Ir is less sure than the known error says.", "The gradient at Ni is less sure than the known error says. In our repeats of gradients over 0.3 × 10²¹ V/m² that passed our other checks, our DFT code's and VASP's sizes differed by over a quarter at 17 of 48 sites of Ni, against 4% of the sites of most other elements.", "At Cr and Ni, a coarser mesh of k-points may change the gradient by up to a quarter, or by 0.04 × 10²¹ V/m² where it is small."]}, "run_times": {"this_property": ["Our DFT code, r²SCAN single point with electric field gradients (4 atoms, 18,900 k-points, spin-polarised): 84 s on 16 vCPUs (Intel Xeon).", "Our DFT code, r²SCAN single point with electric field gradients on a coarser k-mesh as a check (4 atoms, 7,680 k-points, spin-polarised): 4.8 min on 4 vCPUs (Intel Xeon).", "Our DFT code, r²SCAN single point (4 atoms, 4,056 k-points, spin-polarised): 42 s on 16 vCPUs (Intel Xeon).", "Together these used 53 vCPU-minutes."]}}